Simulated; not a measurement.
{"formula": "Li3HoSb2", "space_group": "P-3m1", "property": "surface energy and work function", "of": {"face": "(0 0 0 1)", "termination": "half a plane of Li, with Li at 1.06 Å and Sb at 1.81 Å beneath it as cut"}, "method": {"name": "r²SCAN on a slab", "program": "our DFT code", "known_error": "In our r²SCAN tests, work functions were 0.2 eV too low on average and up to 0.7 (37 faces of 16 crystals), and five elements' mean surface energies within 21% of measurement; compounds' are untested."}, "notes": ["The surface stress is rough: in our test on one face of a metal, it went from 0.8 to 1.9 N/m with the mesh and the thickness.", "The cut leaves half of one plane on each side, and a face that ends in a whole plane can have very different values.", "The cut breaks 28.3 Li–Sb (2.87 to 3.18 Å), 17.0 Li–Li (2.81 Å) and 5.7 Li–Ho (3.57 Å) bonds per nm², for the two new faces together.", "The slab is bare and stoichiometric. A learned potential (PET-OMat) chose its cut and starting positions, from which r²SCAN relaxed it. A reconstruction may have been missed, and no other thickness was tried.", "The values leave out spin–orbit coupling.", "The remaining notes are on the crystal's structure and ground state.", "Ho is calculated as trivalent, with its 4f electrons held in the core, so their moment and levels are left out. Its PAW file is pslibrary's, regenerated with an added f projector that was set by agreement with VASP.", "The ground state's values with spin–orbit coupling are our DFT code's without it, plus the changes that VASP finds in r²SCAN, since our DFT code can't add it with our PAW files that hold 4f electrons in the core."], "caution": "Some of these results are doubtful; see the notes after them.", "structure": {"cell": {"a": 4.519, "c": 7.15}, "sites": [["Li", "1a", 0, 0, 0], ["Li", "2d", "1/3", "2/3", 0.1478], ["Ho", "1b", 0, 0, 0.5], ["Sb", "2d", "1/3", "2/3", 0.7469]], "relaxed_in": "r²SCAN", "starting_structure": "a calculated one from the Materials Project", "slab": {"atoms": 24, "thickness_A": 14.3, "surface_cell": {"a": 4.52, "b": 7.83, "gamma": 90.0}}}, "values": {"surface_energy_J_per_m2": 0.5, "work_function_eV": null, "tensile_surface_stress_averaged_over_directions_N_per_m": 0.0, "outer_atoms_move_out_from_slab_middle_A": {"Li": -0.48}}, "ground_state": {"method": "r²SCAN", "program": "our DFT code", "energy_above_hull_meV_per_atom": 0, "magnetic_order_without_4f_moments": "none"}, "notes_on_the_results": {"notes": ["The crystal has next to no gap, but the slab has one of 0.60 eV, and its Fermi level is taken at the middle of that. So its levels are unreliable, and aren't given as values.", "The remaining notes are on the crystal's structure and ground state.", "The ground state's bands, in r²SCAN, touch or overlap only slightly, and that functional can close a real gap."]}, "run_times": {"this_property": ["The learned potential PET-OMat, first guess at the structure, which DFT may not use (6 atoms): 6 s on 4 vCPUs (AMD EPYC).", "The learned potential PET-OMat, screening and relaxations of candidate slabs, 3 runs (at most 112 atoms): from 36 s (1 face) to 3.9 min (13 faces) on 16 vCPUs (AMD EPYC), summing to 6.0 min.", "Our DFT code, r²SCAN relaxation in a fixed cell, 4 runs (cell with vacuum): from 23 s (24 atoms, 40 k-points, 4 steps) to 79 s (60 atoms, 20 k-points, 4 steps) on 16 vCPUs (AMD EPYC), summing to 3.3 min.", "Our DFT code, r²SCAN single point, 6 runs: from 18 s (12 atoms, 840 k-points) to 2.0 min (60 atoms, 42 k-points, cell with vacuum) on 16 vCPUs (AMD EPYC), summing to 5.2 min.", "Our DFT code, r²SCAN single point, 2 runs (6 atoms): 61 s (1,596 k-points) and 63 s (1,632 k-points) on 4 vCPUs (AMD EPYC).", "Our DFT code, r²SCAN single point with band energies, 3 runs (cell with vacuum): from 41 s (24 atoms, 84 k-points, bands at 22 k-points) to 2.6 min (60 atoms, 42 k-points, bands at 17 k-points) on 16 vCPUs (AMD EPYC), summing to 4.0 min.", "Together these used 5.1 vCPU-hours.", "These runs were for 4 cuts of its faces together."]}}